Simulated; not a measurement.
{"formula": "BaV2SiO8", "space_group": "C2/m", "property": "elastic stiffness", "method": {"name": "r²SCAN, from the stresses under strains of about 1% with the atoms relaxed, at 0 K", "program": "dft", "known_error": "In our tests of r²SCAN on semiconductors and insulators without moments, the bulk modulus was typically 6% from the measured one (167 crystals), and the shear modulus 4%, mostly too high (57)."}, "notes": ["The constants are the independent ones, in Voigt's notation, with x along a and y in the plane of a and b.", "The first three moduli are a polycrystal's, as Hill's means of Reuss's and Voigt's bounds, and they give the sound speeds and the Debye temperature. The hydrostatic bulk modulus is a single crystal's, in the limit of zero pressure. The minimum conductivity is Cahill's estimate of what vibrations alone would carry in the same solid fully disordered, at high temperature, and isn't the crystal's.", "An elastically stable crystal can still have unstable vibrations.", "The remaining notes are on the crystal's structure and ground state.", "In our tests on thirteen oxides of pentavalent V, the gap in r²SCAN was from 13% narrower than the measured one to 30% wider, and more often wider."], "caution": "Some of these results are doubtful; see the notes after them.", "values": {"bulk_modulus_GPa": 66.5, "shear_modulus_GPa": 39.8, "young_modulus_GPa": 99.5, "poisson_ratio": 0.25, "elastically_stable": true, "elastic_constants_GPa": {"C11": 83.8, "C12": 53.0, "C13": 32.5, "C22": 207, "C23": 54.0, "C33": 121, "C44": 45.8, "C55": 34.6, "C66": 45.0, "C15": -23.3, "C25": -9.3, "C35": -3.7, "C46": -4.7}, "density_g_per_cm3": 3.88, "hydrostatic_bulk_modulus_GPa": 56.4, "bulk_modulus_bounds_GPa": [56.4, 76.7], "shear_modulus_bounds_GPa": [36.3, 43.2], "universal_anisotropy_index": 1.3, "bulk_over_shear_modulus": 1.67, "young_moduli_along_x_y_z_GPa": [54.4, 163, 101], "linear_compressibilities_along_x_y_z_per_TPa": [11.9, 0.89, 4.96], "longitudinal_sound_speed_km_per_s": 5.55, "transverse_sound_speed_km_per_s": 3.2, "mean_sound_speed_km_per_s": 3.56, "debye_temperature_K": 438, "minimum_lattice_thermal_conductivity_W_per_m_K": 1.1}, "structure": {"cell": {"a": 8.482, "b": 5.352, "c": 7.475, "beta": 93.79}, "sites": [["Ba", "2a", 0, 0, 0], ["V", "4i", 0.3666, 0, 0.6966], ["Si", "2c", 0, 0, 0.5], ["O", "4i", 0.2053, 0, 0.5529], ["O", "4i", 0.3201, 0, 0.9088], ["O", "8j", 0.0219, 0.2308, 0.332]], "relaxed_in": "r²SCAN", "starting_structure": "a calculated one from the Open Quantum Materials Database"}, "ground_state": {"method": "r²SCAN", "program": "dft", "energy_above_hull_meV_per_atom": 35, "magnetic_order": "none"}, "notes_on_the_results": {"notes": ["The crystal is so anisotropic that its polycrystal's bulk modulus, and what follows from that, is only a rough guide."]}, "run_times": {"this_property": ["r²SCAN relaxation in a fixed cell for the elastic constants, 9 runs (12 atoms, 120 k-points): from 10 s (2 steps) to 20 s (6 steps) on 16 vCPUs (Intel Xeon), summing to 2.3 min."]}}